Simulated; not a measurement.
{"fragment": "(CH3)2NNH2", "formula": "C2H8N2", "covered_by": "dmbd*, 2 in the cell, or 1.3 a nm²", "abbreviations": {"dmbd": "2,3-dimethylbutadiene, C6H10"}, "face": "Ru(0001)", "about": "Part of a network of reactions for the thermal atomic layer deposition of Ru on itself. The slab was cut from the crystal at rev-vdW-DF2's lattice (a = 2.711, c = 4.276 Å), and is 6.4 Å thick, with its lowest 50% of atoms held. In rev-vdW-DF2's tests of this slab with Cl, CO and an adatom, a finer k-mesh than the energies' moved an energy of adsorption by up to 0.01 eV (0.5%), a wider cell (where the site was the same) by 0.01 eV (0.6%), and more held layers by 0.07 eV (3.3%), where the percentages are of those energies' mean size.", "method": "Plane-wave PAW DFT in our DFT code. rev-vdW-DF2 made the structures and vibrations, from starts that learned potentials proposed, and r²SCAN+rVV10, optB88-vdW and RPBE are single points on those structures. optB88-vdW is close kin to rev-vdW-DF2, so their agreement shows little. RPBE has no dispersion, so it binds large fragments too weakly, to the slab and to each other. A star marks what is adsorbed. Energies are electronic, with no zero-point energy unless they say so. PET-MAD ran with D3 dispersion. The slab is Ru100, with its lowest 50 atoms held, in a cell of 1.59 nm² by 25 Å, with a dipole correction. Its k-mesh is 2×2 shifted for structures and 3×3 shifted for energies, which are extrapolated from a Gaussian smearing of 0.2 eV. Each energy had a search for lower electronic states. rev-vdW-DF2's also tested for a magnet, and the other methods have spin only where it found one. In a bond or a structure the slab's atoms are marked (s) and the layer's (l), and z is from the slab's highest atom under the layer alone. Atoms count as bonded within 1.22 times the sum of their covalent radii plus 0.1 Å, and hollows of different stacking aren't told apart. Wavenumbers are with the slab held still, so by the reduced mass the stretch of a bond to one of its atoms is too low, by up to about half where that atom is much the lighter. The layer is held still too, so the stretch of a heavy atom's bond to one of its light atoms can be several times too low. The layer's copies are spectators, and whatever the equation names is added to them. Every structure has that same count, which stay whole on the slab but are arranged anew, and its energy is taken against the layer alone, as its own search arranged it, which needn't be the lowest way. What is added can squeeze the spectators into the rest of a small cell, which can cost more than on a wide face at this coverage. Only a metal atom that is added, bare or in a complex, may bond to spectators, and not if one of its ligands is their like. Any other bond to one counts as another species, and so as another step. Whether such a layer would form, or last at a process's temperature, isn't tested here.", "the_layer_alone_in_rev-vdW-DF2": {"copies_by_their_bonds": {"C to 1 Ru (×2); C to 2 Ru; C to 3 Ru; H to 1 Ru (×2)": 1, "C to 1 Ru (×3); C to 3 Ru": 1}}, "known_errors": ["Against 9 binding energies of H, O and small molecules on Ru, Rh and Ir, derived from measurements, the mean absolute error was 0.33 eV (29% of the mean size) in rev-vdW-DF2, 0.49 (43%) in r²SCAN+rVV10, 0.33 (29%) in optB88-vdW and 0.29 (25%) in RPBE. In rev-vdW-DF2, all of them were too strong. RPBE's error is mostly that of NH₃ and two alkanes, which it binds too weakly or not at all. In rev-vdW-DF2, 7 differences between them of over 0.2 eV (0.61 on average) were 25% off, and 100% had the right sign. So rev-vdW-DF2 missed our pass mark (0.2 eV and 25%, with differences under 50% off and 85% right in sign). Trends between faces are barely tested. No measured case had a halogen, a precursor or a large ligand, or was on Mo or a compound.", "That check is of clean faces. Among spectators only two values were checked, water's binding among O on Ru and CO's barrier to burning among O on Rh (with 0.44 of a layer, against the measured 0.5), and the mean absolute error was 0.18 eV (20% of the mean size) in rev-vdW-DF2, 0.33 (37%) in r²SCAN+rVV10, 0.18 (21%) in optB88-vdW and 0.27 (30%) in RPBE. These are too few for a pass.", "A lower arrangement may exist. A fragment that is no step's reactant has seldom had such a start.", "Of 161 random states and tops on covered faces, a search twice as long from another seed found one lower by over 0.1 eV for 29 (18%), by 1.12 eV at most, and only a higher one for 25. It found one for 1 of the 2 that had none.", "In 14 random cases with no spin in the narrower cells, VASP's r²SCAN+rVV10 gave the saddles' heights over their two ends within 0.008 eV of this program's on average (1.0% of their mean size), and 0.04 eV at worst."], "search": "The learned potential PET-MAD relaxed 56 starts, and then 32 changes to the lowest. Another learned potential relaxed the lowest again. DFT relaxed 4 of the proposed structures.", "reaction": "(CH3)2NNH2(g) → (CH3)2NNH2*", "its_energy_eV": {"covered": {"rev-vdW-DF2": -1.47, "r²SCAN+rVV10": -1.69, "optB88-vdW": -1.5, "RPBE": -0.13, "range": "1.56 eV, 130% of their mean size (0.22 eV without RPBE)", "signs": "agree"}, "clean": {"rev-vdW-DF2": -1.81, "r²SCAN+rVV10": -2.06, "optB88-vdW": -1.81, "RPBE": -0.49}}, "rise_from_the_clean_face_eV": {"rev-vdW-DF2": 0.34, "r²SCAN+rVV10": 0.37, "optB88-vdW": 0.31, "RPBE": 0.36, "range": "0.06 eV, 17% of their mean size (0.06 eV without RPBE)", "signs": "agree"}, "in_rev-vdW-DF2": {"bonded": "N to 1 Ru (×2)", "bonded_on_the_clean_face": "N to 1 Ru (×2)", "bonds_to_the_slab_Å": {"N5–Ru(s)": [2.31], "N10–Ru(s)": [2.19]}, "own_bonds_Å": {"C1–N5": 1.48, "N5–C6": 1.48, "N5–N10": 1.49}, "bader_charge_e": 0.13, "bader_charges_e": {"C1": 0.27, "N5": -0.65, "C6": 0.28, "N10": -0.7}, "work_function_eV": {"the_layer_alone": 4.05, "with_it": 3.36}, "wavenumbers_cm-1": "64 99 107 192 205 283 294 358 395 431 501 530 742 904 980 1035 1069 1080 1153 1188 1281 1371 1390 1400 1407 1422 1433 1535 2849 2879 2916 2959 3022 3025 3246 3339", "to_the_nearest_spectators_Å": ["H4–H(l) 2.87", "H12–H(l) 3.36"], "structure_Å": "C1 0.00 0.00 2.99; H2 -0.23 0.36 4.01; H3 0.73 0.66 2.50; H4 0.42 -1.01 3.02; N5 -1.23 -0.05 2.17; C6 -2.23 -0.89 2.85; H7 -3.19 -0.86 2.29; H8 -1.88 -1.93 2.84; H9 -2.39 -0.54 3.89; N10 -1.80 1.31 2.03; H11 -1.07 2.00 2.28; H12 -2.60 1.42 2.67; Ru(s) -0.88 -0.60 -0.05; Ru(s) -2.23 1.74 -0.07; H(l) 3.15 -1.65 2.39; H(l) -5.02 3.74 2.96"}, "notes": ["Some of the clean face's values are from a cell of another width."], "run_times": ["a search for a fragment's layers with the learned potential PET-MAD (212 atoms): 4,407 s on 16 vCPUs (AMD EPYC).", "anneals by molecular dynamics, and relaxations with a learned potential, and not DFT (132 atoms): 113 s on one shared H100.", "relaxations with a learned potential, and not DFT, 2 runs (132 to 144 atoms): 1 to 2 s each on one shared H100.", "rev-vdW-DF2 relaxation of a slab in our DFT code, 8 runs (132 to 144 atoms): 158 to 685 s each on 16 vCPUs (AMD EPYC, Intel Xeon).", "a run of our DFT code that needed more memory (132 atoms): 815 s on 16 vCPUs (AMD EPYC).", "rev-vdW-DF2 single point on a slab in our DFT code, with a search for lower electronic states (132 atoms): 463 s on 32 vCPUs (AMD EPYC).", "a search for a fragment's poses with the learned potential PET-MAD (112 atoms): 613 s on 16 vCPUs (AMD EPYC).", "a search for a fragment's poses among spectators with the learned potential PET-MAD (144 atoms): 644 s on 16 vCPUs (AMD EPYC).", "r²SCAN+rVV10 single point on a slab in our DFT code, with a search for lower electronic states, 2 runs (132 to 144 atoms): 349 to 473 s each on 16 vCPUs (AMD EPYC).", "optB88-vdW single point on a slab in our DFT code, with a search for lower electronic states, 2 runs (132 to 144 atoms): 102 to 195 s each on 16 vCPUs (AMD EPYC).", "RPBE single point on a slab in our DFT code, with a search for lower electronic states, 2 runs (132 to 144 atoms): 103 to 128 s each on 16 vCPUs (AMD EPYC).", "rev-vdW-DF2 single point on a slab in our DFT code, with a search for lower electronic states, 2 runs (132 to 144 atoms): 83 to 1,245 s each on 16 vCPUs (AMD EPYC).", "rev-vdW-DF2 force constants of an adsorbate by finite differences in our DFT code, 2 runs (144 atoms): 1,626 to 1,970 s each on 16 vCPUs (AMD EPYC)."]}